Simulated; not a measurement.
{"material": "amorphous SiO₂/largely crystalline HfO₂ with an oxide layer of 50% Po and 50% Ta", "family": "dipole layers between amorphous silica and largely crystalline hafnia", "design": {"dopant": "Po", "codopant": "Ta", "share": 50}, "added_cations_1e14_per_cm2": {"Po": 3.63, "Ta": 3.63}, "method": "Learned potentials made this structure. NEP89 quenched the two films, and PET-MAD relaxed them, and then, with every mass set to 25 u, melted the middle of the stack at 5000 K, held it at 3200 K for 4.5 ps, cooled it to 1400 K in 9 ps and then to 100 K, and relaxed it. r²SCAN at 500 eV (PAW, Γ point, dipole correction) then relaxed it for up to 12 steps, towards 0.12 eV/Å. Atoms tagged 0 stayed where the potentials put them, and those tagged 2 moved as one body. The undoped stacks' and crystalline oxides' values were calculated beforehand in the DFT code, with the same PAW files. A threshold shift is the vacuum step of a blank, which is the same stack with a layer of HfO₂, less this stack's.", "check_against_measurements": "This method missed its check: for six elements, differences between mean shifts were 0.32 V off, where 0.25 was allowed and predicting no change gives 0.44. That supports a large change's direction, and not its size. The other quantities are unchecked. No measured shift was compared for Po.", "limits": "There is no silicon channel, gate metal or fixed charge, and the layer was put at the interface by hand. The potentials have no explicit long-range electrostatics. PET-MAD's energies favour large dipoles more than r²SCAN's do, so it probably exaggerates differences between layers. The slab's free faces can set its gap. The melt's height is fixed by an assumed volume for each oxide, which the added thickness mostly repeats.", "note": "This is one small glass. Its step scatters from glass to glass by 0.6 to 1.2 V, depending on the layer, so only the mean of many is a prediction. A state's shares are as the DFT code divides it among the atoms, and another division would give other shares.", "zero_of_the_shifts": "The blank only adds HfO₂ to HfO₂, which should shift nothing, yet its vacuum step lies 0.26 ± 0.05 V from that of the stack with no layer, for an unknown cause. So the zero of these shifts is unsure by about that much, and those from the blank were mostly more negative than the measured ones.", "threshold_shift_of_all_cells_V": {"mean": -0.796, "standard_error": 0.076, "cells": 125, "mean_from_the_stack_with_no_layer": -0.512}, "r2SCAN": {"vacuum_step_hafnia_less_silica_eV": -1.061, "slab_gap_eV": 3.15, "highest_filled_state_shares": {"O": 0.96, "Si": 0.0, "Hf": 0.03, "Ta": 0.01, "Po": 0.0}, "lowest_empty_state_shares": {"O": 0.46, "Si": 0.02, "Hf": 0.02, "Ta": 0.06, "Po": 0.44}, "threshold_shift_V": -0.716, "largest_force_left_eV_per_angstrom": 0.049, "dopants": {"Po": {"effective_coordination_number": 3.54, "oxygen_bond_angstrom": 2.066, "share_of_its_oxygens_on_Si": 0.27, "share_of_its_oxygens_on_Hf": 0.6}, "Ta": {"effective_coordination_number": 5.2, "oxygen_bond_angstrom": 1.952, "share_of_its_oxygens_on_Si": 0.24, "share_of_its_oxygens_on_Hf": 0.71}}, "Si_O_Si_bridges": 41, "oxygens_on_one_Si": 14, "O_O_bonds": 0}, "structure_from_the_learned_potentials": {"cell_angstrom": [10.5, 10.5, 30.0], "elements": "O O Si O Si Si Si O O O O Si O O O O O O O Si O Si O Si O Si Si O O Si O Si O O O O O Si O O Si O Si Si O O Si O O O O Si Si O O O Si O Si O O O O O O O O Si O Si Si O O O O O Hf O O Hf Hf Hf O O Hf O O O O O Hf O O Hf Hf Hf Hf O O O O O Hf O Hf O O O Hf O O O O O O O Hf Hf Hf Hf Hf O Hf Hf O O O O O O Hf O O Hf O O O Hf O O Hf O O O O O O Ta Ta O O O Po Ta O O O O O Po O Po O O Po O Ta O O O", "tags": "10101110010010010110101010010010010000111011101000000100111001110110001011212111111121122221121212111121122121122222111111212111111121111221111111111111111111111111111111", "positions_angstrom": [[3.235, 1.112, 12.597], [4.858, 1.587, 7.572], [4.757, 6.572, 9.394], [4.294, 5.002, 6.651], [0.196, 4.092, 11.263], [9.977, 0.192, 16.027], [2.22, 7.894, 13.343], [9.667, 4.363, 6.055], [8.791, 8.791, 8.198], [10.14, 3.303, 12.52], [9.619, 6.216, 7.718], [8.195, 3.984, 6.676], [3.662, 5.484, 9.837], [8.882, 0.385, 5.104], [7.023, 5.058, 6.32], [7.692, 2.908, 10.708], [2.601, 3.229, 5.839], [0.117, 1.151, 17.166], [9.064, 1.039, 9.424], [2.325, 1.642, 5.94], [1.971, 6.39, 18.413], [7.65, 1.052, 5.95], [6.895, 9.455, 16.498], [9.894, 7.629, 8.455], [4.406, 10.014, 14.536], [5.708, 5.776, 6.908], [1.197, 8.036, 6.179], [6.328, 4.989, 15.332], [0.794, 8.129, 7.776], [0.125, 5.529, 6.625], [3.641, 1.217, 9.921], [8.999, 10.402, 8.204], [2.305, 1.253, 7.543], [1.393, 2.375, 14.222], [0.942, 1.291, 5.197], [7.701, 0.554, 7.502], [5.988, 5.991, 8.495], [3.509, 1.893, 8.45], [5.737, 1.342, 11.723], [5.362, 7.275, 10.719], [3.373, 4.673, 11.191], [0.524, 9.231, 5.326], [4.162, 1.686, 11.403], [10.159, 7.149, 11.537], [10.256, 3.314, 9.92], [8.339, 3.732, 8.273], [8.25, 8.482, 16.766], [3.242, 3.494, 8.459], [4.696, 9.592, 7.016], [5.389, 7.23, 6.246], [7.774, 2.646, 5.897], [4.857, 0.524, 6.315], [4.173, 8.086, 6.924], [8.809, 7.564, 12.316], [3.883, 7.493, 8.417], [3.593, 0.827, 5.331], [8.795, 2.688, 9.517], [0.215, 0.387, 14.581], [4.754, 7.094, 12.236], [1.544, 5.079, 7.285], [6.196, 0.616, 5.416], [1.786, 4.4, 11.379], [4.143, 3.289, 11.267], [10.182, 7.69, 10.026], [0.556, 6.672, 5.558], [8.056, 1.54, 12.999], [2.39, 6.744, 14.47], [10.387, 0.167, 5.684], [2.803, 8.039, 6.063], [2.924, 4.26, 7.054], [6.983, 2.376, 12.102], [10.269, 0.291, 7.294], [5.009, 2.769, 21.67], [8.488, 1.105, 22.073], [6.104, 4.491, 23.072], [7.274, 3.103, 17.242], [1.829, 6.237, 24.049], [5.071, 6.174, 21.415], [2.954, 7.97, 20.331], [9.696, 2.171, 14.07], [3.263, 0.773, 18.012], [5.888, 6.204, 19.255], [1.961, 4.693, 16.453], [8.478, 7.952, 22.112], [9.514, 0.988, 23.827], [5.025, 9.711, 21.715], [5.78, 8.124, 19.6], [6.102, 0.99, 23.08], [8.3, 2.738, 24.174], [3.158, 7.989, 24.011], [6.992, 6.243, 22.454], [3.999, 5.66, 12.308], [7.494, 3.087, 20.28], [1.829, 9.734, 24.053], [4.039, 7.992, 22.091], [6.992, 2.74, 22.455], [1.534, 2.713, 20.302], [8.298, 6.233, 24.17], [7.71, 9.727, 20.517], [5.876, 1.771, 15.0], [6.4, 3.61, 12.996], [4.423, 9.43, 17.87], [9.516, 4.489, 23.814], [10.095, 9.693, 19.534], [9.088, 8.023, 20.154], [3.154, 0.987, 24.0], [0.077, 2.731, 23.111], [7.609, 6.162, 20.492], [6.992, 9.741, 22.458], [8.561, 4.446, 22.072], [2.588, 6.202, 22.2], [8.298, 9.735, 24.18], [0.076, 6.236, 23.114], [0.076, 9.734, 23.122], [6.102, 7.99, 23.081], [0.789, 4.484, 24.887], [4.028, 4.476, 22.12], [4.114, 0.968, 22.084], [8.099, 5.176, 16.267], [1.466, 6.301, 20.37], [6.329, 9.812, 18.755], [1.916, 9.313, 14.022], [9.514, 7.989, 23.823], [9.096, 4.594, 19.964], [3.156, 4.49, 23.999], [9.989, 6.357, 19.504], [1.977, 9.594, 18.33], [2.579, 9.742, 22.202], [4.404, 6.364, 17.802], [8.054, 8.454, 18.363], [3.275, 4.526, 18.033], [0.519, 8.0, 21.036], [0.789, 0.989, 24.896], [9.158, 0.821, 20.167], [6.032, 7.132, 13.243], [5.187, 1.258, 17.76], [9.944, 2.575, 19.321], [1.828, 2.736, 24.047], [0.788, 7.983, 24.894], [8.313, 7.126, 15.981], [1.554, 9.653, 20.361], [2.944, 4.6, 20.182], [0.485, 4.426, 20.725], [2.552, 2.761, 22.123], [2.754, 0.847, 16.058], [3.599, 8.168, 12.501], [8.671, 5.334, 14.161], [5.252, 3.553, 14.984], [9.155, 2.487, 17.399], [3.631, 3.911, 14.077], [5.957, 0.966, 20.004], [8.619, 1.06, 15.701], [7.605, 5.818, 12.622], [2.355, 0.65, 14.283], [9.955, 5.537, 11.326], [4.389, 3.588, 16.612], [2.388, 2.663, 18.449], [1.034, 7.494, 12.291], [5.196, 4.061, 19.056], [1.769, 4.634, 14.51], [0.621, 0.995, 20.894], [3.034, 7.927, 17.414], [9.373, 4.367, 17.847], [9.457, 3.427, 15.619], [6.323, 10.364, 14.57], [7.198, 5.752, 17.955], [6.26, 2.494, 18.827], [8.025, 1.07, 18.434], [9.678, 9.186, 16.413], [3.078, 0.831, 20.152]]}, "structure_after_r2SCAN": {"cell_angstrom": [10.5, 10.5, 30.0], "elements": "O O Si O Si Si Si O O O O Si O O O O O O O Si O Si O Si O Si Si O O Si O Si O O O O O Si O O Si O Si Si O O Si O O O O Si Si O O O Si O Si O O O O O O O O Si O Si Si O O O O O Hf O O Hf Hf Hf O O Hf O O O O O Hf O O Hf Hf Hf Hf O O O O O Hf O Hf O O O Hf O O O O O O O Hf Hf Hf Hf Hf O Hf Hf O O O O O O Hf O O Hf O O O Hf O O Hf O O O O O O Ta Ta O O O Po Ta O O O O O Po O Po O O Po O Ta O O O", "tags": "10101110010010010110101010010010010000111011101000000100111001110110001011212111111121122221121212111121122121122222111111212111111121111221111111111111111111111111111111", "positions_angstrom": [[3.133, 1.113, 12.552], [4.858, 1.587, 7.572], [4.756, 6.573, 9.401], [4.294, 5.002, 6.651], [0.2, 4.073, 11.299], [9.882, 0.119, 16.032], [2.222, 7.842, 13.355], [9.667, 4.363, 6.055], [8.791, 8.791, 8.198], [10.14, 3.29, 12.564], [9.619, 6.216, 7.718], [8.195, 3.984, 6.676], [3.659, 5.488, 9.848], [8.882, 0.385, 5.104], [7.023, 5.058, 6.32], [7.674, 2.884, 10.703], [2.601, 3.229, 5.839], [-0.024, 1.094, 17.18], [9.073, 1.04, 9.421], [2.325, 1.642, 5.94], [1.758, 6.057, 18.57], [7.65, 1.052, 5.95], [6.77, 9.444, 16.548], [9.894, 7.629, 8.455], [4.346, 10.312, 14.527], [5.708, 5.776, 6.908], [1.197, 8.036, 6.179], [6.331, 5.038, 15.305], [0.794, 8.129, 7.776], [0.125, 5.529, 6.625], [3.649, 1.211, 9.914], [8.999, 10.402, 8.204], [2.305, 1.253, 7.543], [1.364, 2.318, 14.262], [0.942, 1.291, 5.197], [7.701, 0.554, 7.502], [5.988, 5.991, 8.495], [3.509, 1.893, 8.45], [5.696, 1.353, 11.789], [5.361, 7.273, 10.728], [3.379, 4.668, 11.202], [0.524, 9.231, 5.326], [4.123, 1.678, 11.415], [10.174, 7.14, 11.545], [10.244, 3.31, 9.954], [8.339, 3.732, 8.273], [8.115, 8.463, 16.826], [3.242, 3.494, 8.459], [4.696, 9.592, 7.016], [5.389, 7.23, 6.246], [7.774, 2.646, 5.897], [4.857, 0.524, 6.315], [4.173, 8.086, 6.924], [8.84, 7.557, 12.345], [3.883, 7.493, 8.417], [3.593, 0.827, 5.331], [8.788, 2.684, 9.522], [0.152, 0.311, 14.612], [4.793, 7.069, 12.258], [1.544, 5.079, 7.285], [6.196, 0.616, 5.416], [1.793, 4.383, 11.42], [4.141, 3.282, 11.253], [10.161, 7.661, 10.026], [0.556, 6.672, 5.558], [8.022, 1.513, 13.01], [2.316, 6.654, 14.438], [10.387, 0.167, 5.684], [2.803, 8.039, 6.063], [2.924, 4.26, 7.054], [6.967, 2.378, 12.111], [10.269, 0.291, 7.294], [4.864, 2.693, 21.757], [8.299, 1.013, 22.171], [5.945, 4.422, 23.15], [7.183, 3.084, 17.288], [1.67, 6.168, 24.127], [4.911, 6.122, 21.506], [2.823, 7.905, 20.139], [9.686, 2.115, 14.091], [3.073, 0.792, 18.082], [5.795, 6.064, 19.32], [1.88, 4.591, 16.442], [8.316, 7.894, 22.185], [9.355, 0.92, 23.905], [4.868, 9.641, 21.778], [5.646, 8.003, 19.641], [5.943, 0.922, 23.158], [8.141, 2.669, 24.252], [2.999, 7.92, 24.089], [6.833, 6.174, 22.532], [4.032, 5.638, 12.316], [7.38, 2.928, 20.371], [1.67, 9.666, 24.131], [3.931, 7.919, 22.216], [6.833, 2.671, 22.533], [1.412, 2.649, 20.402], [8.139, 6.164, 24.248], [7.52, 9.667, 20.595], [5.971, 1.89, 15.107], [6.45, 3.654, 12.979], [4.29, 9.512, 18.062], [9.357, 4.42, 23.892], [9.877, 9.699, 19.661], [8.948, 7.981, 20.234], [2.995, 0.918, 24.078], [-0.082, 2.662, 23.189], [7.454, 6.062, 20.593], [6.833, 9.672, 22.536], [8.392, 4.373, 22.152], [2.443, 6.212, 22.259], [8.138, 9.666, 24.258], [-0.083, 6.167, 23.192], [-0.083, 9.666, 23.2], [5.942, 7.922, 23.159], [0.63, 4.415, 24.965], [3.878, 4.397, 22.205], [3.952, 0.912, 22.175], [8.064, 5.149, 16.32], [1.238, 6.129, 20.48], [6.207, 9.697, 18.841], [1.905, 9.268, 14.022], [9.355, 7.92, 23.901], [8.918, 4.501, 20.02], [2.997, 4.422, 24.077], [9.795, 6.273, 19.623], [1.756, 9.751, 18.515], [2.432, 9.598, 22.26], [4.25, 6.271, 17.989], [7.946, 8.394, 18.424], [3.097, 4.476, 18.108], [0.4, 7.946, 21.055], [0.63, 0.92, 24.974], [8.926, 0.839, 20.251], [6.077, 7.101, 13.25], [4.945, 1.424, 17.703], [9.815, 2.495, 19.346], [1.669, 2.667, 24.125], [0.629, 7.914, 24.972], [8.142, 7.104, 16.046], [1.299, 9.723, 20.485], [2.783, 4.457, 20.341], [0.276, 4.318, 20.846], [2.406, 2.688, 22.239], [2.58, 0.756, 16.143], [3.648, 8.134, 12.596], [8.749, 5.382, 14.242], [5.21, 3.622, 15.032], [9.046, 2.429, 17.433], [3.612, 3.869, 14.055], [5.751, 0.875, 19.965], [8.512, 0.965, 15.678], [7.663, 5.817, 12.707], [2.373, 0.581, 14.317], [9.972, 5.522, 11.373], [4.334, 3.742, 16.62], [2.198, 2.639, 18.515], [1.079, 7.5, 12.233], [5.072, 3.985, 19.166], [1.742, 4.562, 14.516], [0.384, 0.993, 21.048], [2.92, 7.908, 18.043], [9.311, 4.301, 17.884], [9.362, 3.345, 15.636], [6.292, 10.502, 14.661], [7.14, 5.654, 18.039], [6.108, 2.408, 18.819], [7.856, 1.024, 18.46], [9.56, 9.13, 16.467], [2.867, 0.875, 20.302]]}, "run_times": ["melt and quench of 2 cells with the learned potential PET-MAD, 64 runs (170 atoms): 2,126 to 9,686 s each on 4 vCPUs (AMD EPYC, Intel Xeon).", "r²SCAN relaxation, 126 runs (170 atoms): 477 to 2,727 s each on 16 vCPUs (AMD EPYC, Intel Xeon).", "HSE06 single point, 4 runs (170 atoms): 732 to 1,342 s each on 16 vCPUs (AMD EPYC, Intel Xeon)."]}